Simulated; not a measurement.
{"formula": "La2MnCuN", "space_group": "P4/mmm", "property": "relaxed structure and formation energy", "method": {"name": "r²SCAN", "program": "dft", "known_error": "On magnetic metals in our tests, it missed measured formation enthalpies by 0.08 eV per atom and volumes by 2% on average. Its competing phases and elements may have used any of our builds. Put on one zero, their energies agreed within 0.13 meV per atom in nine of ten, but about one magnetic run in fifty ended in another state."}, "notes": ["A learned potential took the relaxation's first steps, and DFT finished it. No distortion of lower symmetry was looked for, except any that an order of spins or orbitals brings, so the crystal may be unstable against one.", "The hull is built from a list of measured and predicted phases of these elements, in the same method. Most of those were relaxed by a learned potential and then loosely by DFT, which in a few left the potential's cell as it was.", "In our tests the cohesive energies of 22 transition metals missed by 0.4 eV per atom on average, and a compound carries its elements' errors in proportion.", "The states at the Fermi level are averaged over about 0.1 eV.", "Our list of phases has no other structure of this formula, so none was compared.", "r²SCAN can give a metal moments that are too large, or that the real one lacks, and can choose the wrong order."], "structure": {"cell": {"a": 5.235, "c": 3.777}, "sites": [["La", "2e", 0, 0.5, 0.5], ["Mn", "1a", 0, 0, 0], ["Cu", "1c", 0.5, 0.5, 0], ["N", "1b", 0, 0, 0.5]], "relaxed_in": "r²SCAN", "before_relaxation": {"source": "a calculated one from the Alexandria database", "space_group": "P4/mmm", "cell": {"a": 5.221, "c": 3.646}, "sites": [["La", "2e", 0, 0.5, 0.5], ["Mn", "1a", 0, 0, 0], ["Cu", "1c", 0.5, 0.5, 0], ["N", "1b", 0, 0, 0.5]]}}, "values": {"formation_energy_eV_per_atom": -0.645, "energy_above_hull_meV_per_atom": 50, "cohesive_energy_eV_per_atom": 4.6, "band_gap_eV": 0.0, "states_at_fermi_level_per_eV_per_atom": 0.75, "unenhanced_sommerfeld_coefficient_mJ_per_K2_per_mol_of_atoms": 1.76, "density_g_per_cm3": 6.58, "volume_Å3_per_atom": 20.7, "magnetic_order": "antiferromagnetic", "kind_of_order_is_decided_in_this_method": true, "net_moment_μB_per_formula_unit": 0.0, "dimensions_of_bonding": 3, "is_polar": false, "nearest_neighbours_Å": {"Mn–N": 1.89, "La–N": 2.62, "La–Cu": 3.23}, "neighbours": {"La": "2 N at 2.62 Å (180° apart), 4 Mn at 3.23 Å, 4 Cu at 3.23 Å and 6 La (4 at 3.70 and 2 at 3.78 Å)", "Mn": "2 N at 1.89 Å (180° apart) and 8 La at 3.23 Å", "Cu": "8 La at 3.23 Å", "N": "2 Mn at 1.89 Å (180° apart) and 4 La at 2.62 Å [NMn₂La₄ octahedron]"}, "shortest_distances_of_other_pairs_Å": {"Mn–Cu": 3.7, "Mn–Mn": 3.78, "Cu–Cu": 3.78}, "lowest_mixture_of_other_formulas": [{"formula": "La3CuN", "space_group": "Pnma", "share_of_atoms": 0.357, "formation_energy_eV_per_atom": -0.701, "structure_is_by_analogy": true}, {"formula": "Mn2Cu", "space_group": "I4/mmm", "share_of_atoms": 0.3, "formation_energy_eV_per_atom": -0.118, "structure_is_from": "our own calculations"}, {"formula": "La4N3", "space_group": "R-3m", "share_of_atoms": 0.3, "formation_energy_eV_per_atom": -1.336, "structure_is_from": "OQMD"}, {"formula": "LaCu2", "space_group": "P6/mmm", "share_of_atoms": 0.043, "formation_energy_eV_per_atom": -0.195, "structure_is_from": "the Materials Project"}], "energy_above_that_mixture_meV_per_atom": 50}, "notes_on_the_results": {"notes": ["The formation energy is relative to double hcp La, antiferromagnetic δ-Mn (lower in r²SCAN than its usual form), fcc Cu and N₂ molecules."]}, "run_times": {"relaxation_and_ground_state": ["The learned potential PET-OMat, first guess at the structure, which DFT may not use (5 atoms): 7 s on 4 vCPUs (AMD EPYC).", "r²SCAN single point, 11 runs (spin-polarised): from 7 s (5 atoms, 175 k-points) to 43 s (10 atoms, 160 k-points, light settings) on 4 vCPUs (Intel Xeon), summing to 3.9 min.", "r²SCAN single point, 5 runs (spin-polarised): from 12 s (10 atoms, 490 k-points) to 69 s (20 atoms, 240 k-points) on 16 vCPUs, summing to 2.1 min.", "r²SCAN relaxation, 2 runs (5 atoms, 350 k-points, spin-polarised): 15 s (2 steps) and 40 s (6 steps) on 4 vCPUs (Intel Xeon).", "r²SCAN relaxation, 2 runs (spin-polarised): 8 s (10 atoms, 245 k-points, 5 steps) and 22 s (20 atoms, 90 k-points, 6 steps) on 16 vCPUs (AMD EPYC).", "r²SCAN single point with band energies (10 atoms, 490 k-points, bands at 123 k-points, spin-polarised): 26 s on 16 vCPUs (Intel Xeon).", "Together these used 68 vCPU-minutes."]}}